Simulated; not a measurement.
{"material": "amorphous SiO₂/largely crystalline HfO₂ with an oxide layer of Y", "family": "dipole layers between amorphous silica and largely crystalline hafnia", "design": {"dopant": "Y", "codopant": null, "share": 50}, "added_cations_1e14_per_cm2": {"Y": 7.26}, "method": "Learned potentials made this structure. NEP89 quenched the two films, and PET-MAD relaxed them, and then, with every mass set to 25 u, melted the middle of the stack at 5000 K, held it at 3200 K for 4.5 ps, cooled it to 1400 K in 9 ps and then to 100 K, and relaxed it. r²SCAN at 500 eV (PAW, Γ point, dipole correction) then relaxed it for up to 12 steps, towards 0.12 eV/Å. Atoms tagged 0 stayed where the potentials put them, and those tagged 2 moved as one body. The undoped stacks' and crystalline oxides' values were calculated beforehand in the DFT code, with the same PAW files. A threshold shift is the vacuum step of a blank, which is the same stack with a layer of HfO₂, less this stack's.", "check_against_measurements": "This method missed its check: for six elements, differences between mean shifts were 0.32 V off, where 0.25 was allowed and predicting no change gives 0.44. That supports a large change's direction, and not its size. The other quantities are unchecked. Measured with Y alone, in other stacks: −0.14 V for 0.1 nm of its oxide, and −0.22 V for 0.7 nm (Zheng et al., IEEE Transactions on Electron Devices, 2022).", "limits": "There is no silicon channel, gate metal or fixed charge, and the layer was put at the interface by hand. The potentials have no explicit long-range electrostatics. PET-MAD's energies favour large dipoles more than r²SCAN's do, so it probably exaggerates differences between layers. The slab's free faces can set its gap. The melt's height is fixed by an assumed volume for each oxide, which the added thickness mostly repeats.", "note": "This is one small glass. Its step scatters from glass to glass by 0.6 to 1.2 V, depending on the layer, so only the mean of many is a prediction. A state's shares are as the DFT code divides it among the atoms, and another division would give other shares.", "zero_of_the_shifts": "The blank only adds HfO₂ to HfO₂, which should shift nothing, yet its vacuum step lies 0.26 ± 0.05 V from that of the stack with no layer, for an unknown cause. So the zero of these shifts is unsure by about that much, and those from the blank were mostly more negative than the measured ones.", "threshold_shift_of_all_cells_V": {"mean": -0.468, "standard_error": 0.07, "cells": 128, "mean_from_the_stack_with_no_layer": -0.203}, "r2SCAN": {"vacuum_step_hafnia_less_silica_eV": -2.262, "slab_gap_eV": 3.245, "highest_filled_state_shares": {"O": 0.95, "Si": 0.02, "Hf": 0.0, "Y": 0.03}, "lowest_empty_state_shares": {"O": 0.39, "Si": 0.0, "Hf": 0.61, "Y": 0.0}, "threshold_shift_V": 0.867, "largest_force_left_eV_per_angstrom": 0.054, "dopants": {"Y": {"effective_coordination_number": 5.0, "oxygen_bond_angstrom": 2.23, "share_of_its_oxygens_on_Si": 0.46, "share_of_its_oxygens_on_Hf": 0.46}}, "Si_O_Si_bridges": 40, "oxygens_on_one_Si": 16, "O_O_bonds": 0}, "structure_from_the_learned_potentials": {"cell_angstrom": [10.5, 10.5, 29.0], "elements": "O O Si O Si O O O O O Si Si O O O O O O O Si O O Si O O O O O Si O O O O Si O Si O Si O O Si O O O Si O O O Si O Si Si Si Si Si O O O O O O O O O Si Si Si Si O Si O Si O O O Hf O O O O O O O Hf Hf O O O O O Hf Hf O O O O O O Hf Hf O O Hf O Hf O O Hf Hf O Hf Hf O O Hf O Hf O O Hf O O O O O O Hf O Hf O O Hf O O O Hf O Hf Hf O O Hf Hf O O O Y Y O O O Y O O O Y O Y O O Y Y O Y", "tags": "11101100100001111100010011001010101110101001101101000000001100000111111121221212111222211121221111211111122112211222122221212222112211121122211211111111111111111111", "positions_angstrom": [[7.088, 3.273, 16.662], [10.178, 4.297, 9.244], [1.428, 0.805, 9.176], [2.556, 7.418, 8.562], [4.322, 1.017, 13.914], [2.095, 8.168, 18.071], [2.048, 0.667, 7.735], [3.734, 3.728, 5.801], [1.631, 9.71, 9.653], [0.396, 8.59, 7.517], [4.088, 7.032, 8.211], [5.14, 9.681, 6.682], [4.251, 5.845, 7.124], [3.732, 2.505, 13.981], [1.037, 2.383, 14.615], [8.788, 4.622, 11.604], [0.298, 7.484, 9.962], [0.879, 3.659, 11.468], [7.866, 5.01, 7.412], [4.957, 4.532, 6.485], [5.914, 10.472, 7.884], [8.181, 0.055, 9.234], [1.022, 4.642, 8.375], [4.654, 8.32, 7.421], [7.741, 0.201, 12.518], [6.353, 8.891, 10.015], [7.579, 8.41, 7.713], [7.849, 2.363, 8.151], [9.894, 3.76, 10.771], [9.134, 9.117, 5.64], [3.945, 0.032, 12.708], [1.551, 3.405, 7.463], [6.992, 4.045, 9.835], [1.189, 8.236, 8.865], [8.792, 1.82, 14.309], [10.411, 7.702, 11.594], [3.995, 6.788, 12.126], [7.139, 3.821, 8.231], [3.678, 4.199, 11.25], [9.204, 5.132, 5.269], [2.293, 3.582, 10.61], [6.347, 9.361, 5.607], [3.873, 10.435, 6.009], [2.188, 4.759, 9.455], [10.252, 1.525, 15.056], [7.524, 7.031, 5.526], [6.038, 5.268, 11.784], [2.568, 7.941, 14.253], [2.306, 0.413, 6.151], [2.21, 1.998, 10.049], [7.704, 5.474, 5.863], [7.001, 9.549, 8.707], [0.225, 5.644, 5.657], [2.143, 3.384, 5.921], [7.676, 8.526, 6.087], [5.615, 3.677, 7.702], [6.231, 4.824, 5.457], [2.024, 1.841, 5.418], [4.665, 6.351, 9.615], [9.087, 2.337, 10.566], [0.423, 7.21, 5.201], [0.58, 5.734, 7.25], [1.295, 9.807, 5.485], [1.266, 4.502, 5.092], [0.193, 8.676, 5.925], [4.554, 5.641, 11.11], [7.211, 4.154, 11.446], [8.849, 1.508, 9.168], [8.834, 7.736, 11.825], [5.631, 4.036, 16.596], [7.031, 2.872, 12.465], [7.429, 1.518, 13.325], [9.188, 6.914, 22.073], [6.004, 1.118, 14.198], [7.438, 9.667, 23.847], [5.691, 8.378, 23.467], [3.895, 0.368, 20.217], [2.193, 4.394, 21.884], [0.424, 8.27, 19.929], [3.942, 1.984, 23.906], [0.4, 5.597, 20.203], [3.721, 3.028, 19.811], [4.333, 7.965, 16.394], [9.194, 3.136, 23.471], [0.44, 0.55, 22.373], [5.696, 4.386, 21.887], [0.444, 1.984, 23.9], [7.212, 8.31, 19.831], [9.149, 7.916, 18.148], [5.433, 0.058, 18.057], [9.189, 8.379, 23.466], [0.442, 1.545, 18.526], [3.936, 9.668, 23.841], [7.44, 7.227, 23.894], [9.421, 0.044, 18.226], [0.572, 0.36, 20.221], [3.965, 5.51, 20.201], [7.467, 0.343, 20.056], [7.44, 5.795, 22.367], [7.427, 1.221, 18.171], [4.45, 2.876, 16.724], [0.542, 3.041, 19.869], [5.649, 9.488, 19.829], [5.946, 2.402, 18.957], [2.178, 9.431, 19.743], [3.937, 7.229, 23.893], [3.94, 4.424, 23.839], [2.145, 4.286, 19.687], [8.994, 3.951, 16.53], [0.436, 9.67, 23.838], [3.938, 5.798, 22.367], [9.04, 9.188, 19.766], [7.424, 5.019, 20.158], [7.444, 1.982, 23.908], [3.941, 0.55, 22.379], [0.442, 4.425, 23.835], [2.672, 3.176, 15.495], [5.694, 9.637, 21.889], [2.191, 6.917, 22.069], [5.694, 3.133, 23.474], [2.193, 1.665, 22.085], [2.578, 5.05, 15.078], [5.69, 6.911, 22.077], [3.798, 0.242, 15.325], [2.188, 9.64, 21.883], [9.192, 4.39, 21.884], [2.193, 3.136, 23.469], [5.693, 1.661, 22.092], [3.913, 1.6, 18.435], [2.195, 0.268, 18.153], [9.191, 1.665, 22.087], [7.442, 0.548, 22.38], [2.072, 5.553, 18.159], [0.175, 10.477, 15.371], [7.522, 10.49, 16.513], [2.189, 8.381, 23.463], [4.04, 8.324, 19.739], [5.566, 4.177, 19.813], [0.439, 5.8, 22.362], [7.445, 4.423, 23.842], [9.184, 9.64, 21.887], [9.291, 4.28, 19.803], [0.435, 6.93, 18.304], [0.441, 7.229, 23.889], [5.433, 5.01, 17.943], [0.671, 9.042, 12.118], [5.682, 9.643, 15.725], [2.723, 8.767, 12.222], [10.404, 1.209, 8.811], [9.617, 4.978, 15.105], [5.484, 4.98, 15.341], [4.497, 6.667, 14.406], [9.984, 2.18, 16.58], [0.664, 6.493, 12.371], [9.63, 5.156, 17.982], [9.242, 9.171, 16.403], [6.06, 8.25, 14.099], [3.906, 6.776, 18.2], [8.819, 2.63, 18.737], [2.077, 2.702, 17.702], [2.254, 9.133, 16.016], [7.048, 8.762, 12.042], [0.415, 7.627, 16.199], [0.818, 6.207, 14.432]]}, "structure_after_r2SCAN": {"cell_angstrom": [10.5, 10.5, 29.0], "elements": "O O Si O Si O O O O O Si Si O O O O O O O Si O O Si O O O O O Si O O O O Si O Si O Si O O Si O O O Si O O O Si O Si Si Si Si Si O O O O O O O O O Si Si Si Si O Si O Si O O O Hf O O O O O O O Hf Hf O O O O O Hf Hf O O O O O O Hf Hf O O Hf O Hf O O Hf Hf O Hf Hf O O Hf O Hf O O Hf O O O O O O Hf O Hf O O Hf O O O Hf O Hf Hf O O Hf Hf O O O Y Y O O O Y O O O Y O Y O O Y Y O Y", "tags": "11101100100001111100010011001010101110101001101101000000001100000111111121221212111222211121221111211111122112211222122221212222112211121122211211111111111111111111", "positions_angstrom": [[6.814, 3.321, 16.369], [10.175, 4.292, 9.243], [1.436, 0.811, 9.178], [2.556, 7.418, 8.562], [4.058, 1.075, 13.619], [1.781, 8.283, 17.75], [2.048, 0.667, 7.735], [3.734, 3.728, 5.801], [1.664, 9.702, 9.664], [0.396, 8.59, 7.517], [4.088, 7.032, 8.211], [5.14, 9.681, 6.682], [4.251, 5.845, 7.124], [3.445, 2.553, 13.573], [0.776, 2.435, 14.284], [8.769, 4.617, 11.605], [0.168, 7.569, 9.892], [0.871, 3.686, 11.464], [7.866, 5.01, 7.412], [4.957, 4.532, 6.485], [5.914, 10.472, 7.884], [8.168, 0.049, 9.26], [1.022, 4.642, 8.375], [4.654, 8.32, 7.421], [7.52, 0.183, 12.392], [6.304, 8.859, 9.965], [7.579, 8.41, 7.713], [7.849, 2.363, 8.151], [9.881, 3.759, 10.765], [9.134, 9.117, 5.64], [3.76, -0.018, 12.491], [1.551, 3.405, 7.463], [6.994, 4.113, 9.805], [1.189, 8.236, 8.865], [8.53, 1.877, 14.101], [10.28, 7.797, 11.507], [3.932, 6.846, 12.014], [7.139, 3.821, 8.231], [3.687, 4.223, 11.219], [9.204, 5.132, 5.269], [2.288, 3.6, 10.608], [6.347, 9.361, 5.607], [3.873, 10.435, 6.009], [2.176, 4.784, 9.46], [10.007, 1.606, 14.784], [7.524, 7.031, 5.526], [6.03, 5.366, 11.74], [2.374, 8.005, 14.059], [2.306, 0.413, 6.151], [2.207, 2.017, 10.044], [7.704, 5.474, 5.863], [7.001, 9.549, 8.707], [0.225, 5.644, 5.657], [2.143, 3.384, 5.921], [7.676, 8.526, 6.087], [5.615, 3.677, 7.702], [6.231, 4.824, 5.457], [2.024, 1.841, 5.418], [4.687, 6.349, 9.582], [9.08, 2.334, 10.571], [0.423, 7.21, 5.201], [0.58, 5.734, 7.25], [1.295, 9.807, 5.485], [1.266, 4.502, 5.092], [0.193, 8.676, 5.925], [4.536, 5.668, 11.065], [7.178, 4.228, 11.398], [8.843, 1.501, 9.173], [8.732, 7.678, 11.868], [5.368, 4.107, 16.253], [6.863, 2.899, 12.295], [7.185, 1.534, 13.129], [8.857, 7.063, 21.706], [5.723, 1.198, 13.951], [7.107, 9.815, 23.479], [5.36, 8.526, 23.1], [3.576, 0.522, 19.865], [1.861, 4.543, 21.516], [0.089, 8.421, 19.576], [3.611, 2.133, 23.538], [0.068, 5.748, 19.84], [3.4, 3.18, 19.444], [4.084, 8.106, 16.16], [8.863, 3.284, 23.104], [0.108, 0.699, 22.005], [5.365, 4.534, 21.519], [0.113, 2.133, 23.533], [6.881, 8.457, 19.445], [8.823, 8.06, 17.783], [5.125, 0.214, 17.705], [8.858, 8.527, 23.098], [0.145, 1.674, 18.175], [3.604, 9.817, 23.474], [7.108, 7.375, 23.526], [9.112, 0.185, 17.875], [0.246, 0.506, 19.873], [3.639, 5.654, 19.846], [7.143, 0.487, 19.716], [7.109, 5.944, 21.999], [7.128, 1.377, 17.816], [4.196, 2.947, 16.352], [0.23, 3.198, 19.488], [5.332, 9.64, 19.469], [5.634, 2.537, 18.643], [1.858, 9.561, 19.393], [3.606, 7.377, 23.525], [3.609, 4.572, 23.471], [1.827, 4.429, 19.328], [8.712, 4.056, 16.166], [0.104, 9.818, 23.47], [3.607, 5.946, 21.999], [8.716, 9.344, 19.392], [7.098, 5.174, 19.799], [7.113, 2.131, 23.54], [3.609, 0.699, 22.012], [0.11, 4.574, 23.467], [2.427, 3.2, 15.144], [5.363, 9.785, 21.521], [1.86, 7.065, 21.702], [5.363, 3.281, 23.106], [1.862, 1.813, 21.717], [2.392, 5.09, 14.83], [5.358, 7.059, 21.709], [3.477, 0.407, 15.062], [1.856, 9.789, 21.516], [8.861, 4.538, 21.516], [1.862, 3.285, 23.102], [5.362, 1.81, 21.724], [3.605, 1.734, 18.086], [1.884, 0.383, 17.813], [8.86, 1.814, 21.72], [7.11, 0.696, 22.012], [1.737, 5.68, 17.798], [-0.073, 10.572, 15.15], [7.237, 10.624, 16.195], [1.858, 8.529, 23.095], [3.719, 8.479, 19.409], [5.247, 4.313, 19.452], [0.108, 5.948, 21.994], [7.113, 4.571, 23.474], [8.853, 9.788, 21.519], [8.964, 4.431, 19.428], [0.104, 7.07, 17.96], [0.109, 7.378, 23.521], [5.097, 5.1, 17.572], [0.443, 9.18, 12.035], [5.378, 9.79, 15.49], [2.503, 8.754, 11.991], [10.402, 1.186, 8.827], [9.415, 5.033, 14.758], [5.341, 5.033, 14.98], [4.333, 6.784, 14.243], [9.747, 2.32, 16.279], [0.726, 6.649, 12.167], [9.289, 5.301, 17.608], [8.905, 9.244, 15.998], [5.947, 8.31, 14.016], [3.578, 6.907, 17.889], [8.513, 2.766, 18.408], [1.805, 2.803, 17.327], [1.941, 9.271, 15.719], [6.902, 8.695, 11.979], [0.114, 7.728, 15.882], [0.66, 6.274, 14.212]]}, "run_times": ["melt and quench of 2 cells with the learned potential PET-MAD, 64 runs (164 atoms): 2,638 to 8,267 s each on 4 vCPUs (AMD EPYC, Intel Xeon).", "r²SCAN relaxation, 128 runs (164 atoms): 107 to 719 s each on 16 vCPUs (AMD EPYC, Intel Xeon).", "HSE06 single point, 4 runs (164 atoms): 399 to 619 s each on 16 vCPUs (AMD EPYC, Intel Xeon)."]}